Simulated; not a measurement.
{"formula": "HfSe2", "space_group": "R-3m", "property": "electronic permittivity and Born charges", "method": {"name": "HSE06 perturbation theory, with the ions held, on the structure from r²SCAN+rVV10", "program": "dft", "known_error": "In our tests of HSE06 on 19 crystals without moments, the electronic permittivity was typically 2% from the measured one, and at worst 35% too low."}, "notes": ["The indices and the reflectance, at normal incidence, hold well below the gap and above the vibrations, and the polarisability is by Clausius and Mossotti's relation. A single permittivity is a mean over directions, and the single index and the reflectance follow from the mean electronic permittivity. The principal indices are listed lowest first, and the birefringence is their spread.", "Tensors have x along a and y in the plane of a and b, and a Born tensor is that of the atom at its site's listed position, with a row for each direction of the field.", "The structure's stability wasn't tested in HSE06.", "The values leave out spin–orbit coupling.", "The remaining notes are on the crystal's structure and ground state.", "With spin–orbit coupling a gap in r²SCAN+rVV10 is usually too narrow, so it needn't be nearer the real one than the gap without."], "caution": "Some of these results are doubtful; see the notes after them.", "values": {"electronic_permittivity": 8.29, "refractive_index": 2.88, "principal_refractive_indices": [2.234, 3.153, 3.153], "birefringence": 0.919, "reflectance_below_the_gap": 0.235, "electronic_polarisability_Å3_per_formula_unit": 13.1, "electronic_permittivity_tensor": [[9.94, 0, 0], [0, 9.94, 0], [0, 0, 4.99]], "born_charges_e": [{"site": "Hf", "mean": 5.06, "tensor": [[6.71, 0, 0], [0, 6.71, 0], [0, 0, 1.75]]}, {"site": "Se", "mean": -2.53, "tensor": [[-3.36, 0, 0], [0, -3.36, 0], [0, 0, -0.87]]}]}, "measured": ["Measured on HfSe2 (CdI2 type, P-3m1): electronic permittivity 8.05 (in the basal plane, 298 K, infrared reflectance).", "Measured on HfSe2 (P-3m1): electronic permittivity 7.25 (in the basal plane, FTIR micro-reflectance).", "Measured on HfSe2 (P-3m1): refractive index 2.84 (at 589 nm, only one index listed).", "Measured on HfSe2 (P-3m1): refractive index 2.84."], "structure": {"cell": {"a": 3.754, "c": 19.073}, "sites": [["Hf", "3a", 0, 0, 0], ["Se", "6c", 0, 0, 0.2517]], "relaxed_in": "r²SCAN+rVV10", "starting_structure": "a calculated one from the Alexandria database"}, "ground_state": {"method": "r²SCAN+rVV10", "program": "dft", "energy_above_hull_meV_per_atom": 9, "magnetic_order": "none"}, "notes_on_the_results": {"notes": ["Those differ slightly, which adds to the error of any difference between the runs, and can by itself fail a check.", "The field's first k-mesh was too coarse, so HSE06's response is from a finer one.", "Where the gap without exact exchange is narrow or closed, as it is here, HSE06's electronic permittivity can be far off.", "The remaining notes are on the crystal's structure and ground state.", "The crystal lies 9 meV per atom above another structure of this formula, one from the Materials Project in space group P-3m1.", "At its size, the gap in r²SCAN+rVV10 is typically 20 to 40% too narrow, by our tests, and can be under half the real one."]}, "run_times": {"this_property": ["HSE06 single point (3 atoms, 64 k-points): 6 s on 16 vCPUs (AMD EPYC).", "HSE06 DFPT permittivity and Born charges with their ground state (3 atoms, 64 k-points): 1.8 min on 16 vCPUs (AMD EPYC).", "HSE06 DFPT permittivity and Born charges with their ground state (3 atoms, 256 k-points, further k-points of its own for the field's response): 2.5 min on 16 vCPUs (AMD EPYC).", "Together these used 71 vCPU-minutes."]}}